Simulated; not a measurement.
{"formula": "Si3N4", "space_group": "P31c", "property": "point defect", "of": {"defect": "Re on Si's site", "site": ["Si", "6c", 0.082, 0.5125, 0]}, "method": {"name": "r²SCAN supercell at one k-point, searched from several starting structures in PBEsol, relaxed in VASP, given its energies by single points in our DFT code, corrected for its size, and set against HSE06's band edges, with VASP's changes of energy in a larger supercell of 168 atoms", "program": "VASP 6.6.1 for the supercells' structures, with our DFT code for their energies, our DFT code for the band edges and the permittivity, and pydefect 0.10.1 for the correction", "known_error": "Twenty-nine levels of Ti to Cu, nearly all in tetrahedral semiconductors, were 0.2 eV from measured ones on average, but both in gaps of over 3.5 eV were 0.8 too high; formation energies were 0.5 eV off for Schottky and Frenkel pairs, nearly all in halides, and a like calculation of neutral oxygen vacancies was 0.8 eV off; those tests had no larger supercell and no 4d or 5d guest. All those tests but the oxygen vacancies' had VASP's energies for the supercells, and not our DFT code's. The cells weren't relaxed again in our DFT code, which would usually change the energies only slightly. A capture's relaxation and emission peak are more sensitive to that."}, "notes": ["Spin–orbit coupling is left out, though it is strong in the 5d shell of Re, so any level or spin that involves that shell is less sure.", "The remaining notes are on the crystal's structure and ground state.", "The gap in r²SCAN is typically 20 to 30% too narrow, by our tests."], "caution": "Some of these results are doubtful; see the notes after them.", "structure": {"cell": {"a": 7.752, "c": 5.62}, "sites": [["Si", "6c", 0.082, 0.5125, 0], ["Si", "6c", 0.0863, 0.8329, 0.2921], ["N", "2a", 0, 0, 0.2927], ["N", "2b", "1/3", "2/3", 0.9444], ["N", "6c", 0.0034, 0.6852, 0.0386], ["N", "6c", 0.0455, 0.3902, 0.2727]], "relaxed_in": "r²SCAN", "starting_structure": "a calculated one from the Materials Project"}, "values": {"host_band_gap_eV": 6.13, "stable_charges": [3, 2, 1, 0, -1, -3], "transition_levels": [{"charges": "+3/+2", "above_valence_band_eV": 0.05, "below_conduction_band_eV": 6.08}, {"charges": "+2/+1", "above_valence_band_eV": 0.79, "below_conduction_band_eV": 5.34}, {"charges": "+1/0", "above_valence_band_eV": 2.65, "below_conduction_band_eV": 3.48}, {"charges": "0/-1", "above_valence_band_eV": 3.74, "below_conduction_band_eV": 2.4}, {"charges": "-1/-3", "above_valence_band_eV": 5.04, "below_conduction_band_eV": 1.1}], "formation_energy_with_fermi_level_at_valence_band_top_eV": {"+3": 0.75, "+2": 0.8, "+1": 1.59, "0": 4.25, "-1": 7.99, "-2": 13.3, "-3": 18.06}, "formation_energy_with_fermi_level_in_mid_gap_eV": 4.25, "growth_for_these_energies": {"favours_the_defect": "most", "chemical_potentials_from_elements_at_0_K_eV": {"Re": 0.0, "Si": -1.61}, "in_equilibrium_with": ["N₂ gas at 1000 K and 1 bar", "elemental Re"]}, "unpaired_electrons": {"+3": 0, "+2": 1, "+1": 2, "0": 1, "-1": 0, "-3": 0}, "capture_of_a_carrier": {"charge_before": 1, "captures": "electron", "zero_phonon_line_eV": 3.48, "relaxation_energy_eV": 0.59, "mean_phonon_energy_meV": 98, "huang_rhys_factor": 6.1, "classical_barrier_to_nonradiative_capture_eV": 3.52, "emission_peak_if_radiative_eV": 2.89, "emission_width_at_300_K_eV": 0.58}}, "ground_state": {"method": "r²SCAN", "program": "our DFT code", "energy_above_hull_meV_per_atom": 0, "magnetic_order": "none"}, "notes_on_the_results": {"notes": ["Charges from +3 to −3 were calculated, in a supercell of 84 atoms whose images lie 9.6 Å apart. There, at one mean-value k-point, away from Γ, VASP relaxed 82 defect structures with PBEsol, and then, with r²SCAN, the best at each charge that the defect held. A relaxation stops, often at its first step in the second functional, once it is predicted to gain under 4 meV more in the first or 8 meV in the second, and that gain is counted. One that runs out of steps may have up to 50 meV left. The size correction (after Kumagai and Oba) uses a static permittivity of 7.6 to 7.8 by axis. Each of two sites of Si had its own search through the charges. The numbers here are for the site Si1, on which the defect costs least in r²SCAN, to within 0.05 eV, at a charge of 0.", "Aligned by the mean electrostatic potential, HSE06's valence-band top lies 0.70 eV below r²SCAN's, and its conduction-band bottom 0.10 eV above r²SCAN's, whose gap is 5.33 eV with the supercell's settings. Unless it is said below, a deep level stays put while those edges move, so its depth changes by that edge's shift.", "The formation energies and levels are from single points in our DFT code with r²SCAN, at the same k-point, on the structures that VASP relaxed: the perfect cell's and the defect's at charges of +3, +2, +1, 0, −1, −2 and −3. The elements' energies are our DFT code's too, as the chemical potentials are. The structures, the spins, the orbitals that decide which states count, the changes in the larger supercell and the relaxation that follows a capture are VASP's. So are r²SCAN's own gap and band edges above, and the energy by which the perfect crystal traps a carrier, which therefore compares only roughly with the energies here. Any other structure's energy is VASP's, plus the two codes' difference at the nearest of those charges.", "With r²SCAN, VASP also relaxed the states that are stable or nearly so in a larger supercell, of 168 atoms whose images lie 13.4 Å apart, and corrected them likewise. That changed their energies by −0.08 eV at +3, −0.02 eV at +2, −0.02 eV at +1, −0.03 eV at 0, −0.07 eV at −1, −0.09 eV at −2 and −0.16 eV at −3. The results include those changes, while the structures, the relaxation that follows a capture and any other state's energy are the first cell's. Counting from the valence-band top, the first cell alone gave (+2/+1) at 0.79 eV; (+1/0) at 2.67 eV; (0/−1) at 3.77 eV; (−1/−3) at 5.08 eV.", "The level (−1/−3) takes more than one electron at once (negative U), and there the charge −2 lies 0.28 eV higher.", "At a charge of +3, it has 4 N at 1.84 Å, where Si had 4 N at 1.74 Å. At a charge of +2, with one unpaired electron and 80% of the atoms' spin on one Re, it has 4 N at 1.86 to 1.89 Å, where Si had 4 N at 1.74 Å. At a charge of +1, with two unpaired electrons and 83% of the atoms' spin on one Re, it has 4 N at 1.89 to 1.98 Å, where Si had 4 N at 1.74 Å. At a charge of 0, with one unpaired electron and 86% of the atoms' spin on one Re, it has 4 N at 1.91 to 2.10 Å, where Si had 4 N at 1.74 Å, and lies 0.3 Å off the site. At a charge of −1, it has 4 N at 1.92 to 2.16 Å, where Si had 4 N at 1.74 Å, and lies 0.4 Å off the site.", "At a charge of +1 the defect can capture an electron from the conduction-band bottom, which frees 3.48 eV. The atoms then move, by 1.8 amu^½ Å in mass-weighted distance, and give 0.59 eV to phonons, so the emission peaks at 2.89 eV. Of that relaxation, 0.24 eV is the correction for the cell's size, mostly for the ions' polarisation beyond it. The motion and its forces are only those within the cell. By the forces that set off that motion, the phonons' mean energy is 98 meV, and so the Huang–Rhys factor is 6.1. That makes the band 0.57 eV wide at half its height in the cold, and 0.58 eV at 300 K. The two states' parabolas cross 3.5 eV up, which is the classical barrier to capture without light. Any error in HSE06's gap passes into these energies. Stiff modes rule the phonons' mean energy, so the Huang–Rhys factor is a lower bound. This isn't the light of a transition within Re's own d or f shells, which wasn't calculated. The electron is taken from its band's edge, though by this method it first traps itself in this crystal, by 0.36 eV, which would lower the zero-phonon line by as much. In our tests in GaN, this method's emission peaks were 0.15 to 0.9 eV too low.", "Where Re has a partly filled d or f shell, its levels are less sure, since r²SCAN misplaces such a shell. That near the valence-band top, and at so high a charge, (+3/+2) may not lie in the gap at all, given the error of the correction for the cell's size.", "The levels on the other site are only for information, and are from r²SCAN's energies in the first supercell, counted from HSE06's valence-band top. On Si2 it costs 0.83 eV more in mid-gap, and has (+3/+2) at 0.14 eV; (+2/+1) at 1.00 eV; (+1/0) at 2.75 eV; (0/−1) at 4.00 eV; (−1/−3) at 4.66 eV.", "N₂ is taken as no richer than at 1000 K and 1 bar, and all else is at 0 K. With the Fermi level less than 0.12 eV below the conduction-band bottom its energy is below zero, so it would form until it had pushed the Fermi level back.", "The size correction reaches 2.3 eV in the first supercell, so the energy at a charge of +3 and −3 is less sure. The level (+3/+2) lies inside r²SCAN's own valence band, and would leave the gap if it moved with that edge to HSE06's. By this method, the last hole at a charge of +3 is bound hardly more deeply, if at all, than one that traps itself in the perfect crystal, which gains perhaps 0.29 eV with its self-interaction avoided. So it may belong or pass to the host, and that charge may not be stable. Its structure at a charge of −3 isn't described here, and may differ by bonds that are broken or made. Each charge's spin was chosen at a k-point that splits degenerate levels, and in PBEsol unless another came close there, so a higher one may be the true one. Only the nearest neighbours are listed, so longer bonds may be left out. An element's sites are numbered in the order in which the structure lists them. HSE06 often makes so wide a gap too narrow, by a few tenths of an eV or, in the widest, by over 2 eV, so levels may lie further from one edge or both than is given, and one just inside the true gap may be missed. The edges' error also passes into the formation energies of charged states, and of those with a shallow or localised carrier.", "Another form of this crystal is 3 meV per atom lower, so this one may be unstable to a distortion that this supercell can't hold.", "This defect has settled charges or levels only in r²SCAN, so no other functional confirms them."]}, "run_times": {"this_property": ["Our DFT code, r²SCAN single point, 9 runs: from 8 s (28 atoms, 36 k-points) to 86 s (84 atoms, 1 k-point, spin-polarised) on 4 vCPUs, summing to 4.0 min.", "Our DFT code, HSE06 single point with band energies (28 atoms, 24 k-points, bands at 1 k-point): 51 s on 16 vCPUs (AMD EPYC).", "Our DFT code, r²SCAN single point with band energies (28 atoms, 80 k-points, bands at 4 k-points): 10 s on 4 vCPUs (AMD EPYC).", "Our DFT code, r²SCAN DFPT Γ-point phonons, permittivity and Born charges with their ground state (28 atoms, 36 k-points, further k-points of its own for the field's response): 52 s on 16 vCPUs (AMD EPYC).", "pydefect, finite-size charge corrections, 97 runs: 2 to 4 s each on 4 vCPUs, summing to 3.4 min.", "Its runs, timed or not, include those on the perfect crystal, and any on an element, but not those behind its hull of competing phases."]}}